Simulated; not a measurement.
{"formula": "Hf3VFe8", "space_group": "R3m", "property": "magnetocrystalline anisotropy and orbital moments", "method": {"name": "r²SCAN with spin–orbit coupling, in the projected form, by second variation, summed by tetrahedra, without the spins' canting", "program": "dft", "known_error": "On 20 ferromagnetic metals in our tests, given their measured structures and orders, it had the measured easy direction for 16 and the anisotropy constant within a factor of two for 10, but another order can reverse its sign. r²SCAN has no unique form for spins that can tilt. On 60 random magnets with small cells, in the DFT code but with smearing, older PAW data and coarser k-meshes, the spin–orbit part in its multicollinear form, which we trust less, differed from the projected form's by a median of 21%, and had the other sign for 6."}, "notes": ["In the calculated order, spins are parallel out to 2.48 Å, and opposed in all of the Fe3–V pairs at 2.86 Å and in all of the Fe1–V pairs at 2.88 Å. An element's sites are numbered as they come in the structure. The real crystal's pattern can be another.", "The anisotropy field is 2K/M, the magnetic hardness is √(K/μ₀M²), and the bound on the energy product is for a coercivity as large as that field.", "With so heavy an element, second variation can be a third off a self-consistent result.", "The anisotropy is for 0 K, and includes the dipolar energy. We haven't tested the orbital moments against measurements.", "The remaining notes are on the crystal's structure and ground state.", "r²SCAN puts the magnetic metals Cr, Fe and Co too low in energy beside many of their compounds, so one that has been made can seem unstable, most of all where that element is among its competing phases.", "r²SCAN can give a metal moments that are too large, or that the real one lacks, and can choose the wrong order."], "values": {"anisotropy_constant_MJ_per_m3": 1.2, "anisotropy_energy_meV_per_magnetic_atom": 0.14, "easy_axis": "c", "direction_is_clear_of_the_k_point_error": true, "anisotropy_field_T": 3.2, "magnetic_hardness_parameter": 1.29, "bound_on_the_energy_product_kJ_per_m3": 179, "spin_magnetisation_T": 0.95, "orbital_moments_μB": {"spins along c": {"Hf1": -0.026, "Hf2": -0.035, "Hf3": -0.043, "V": -0.083, "Fe1": 0.066, "Fe2": 0.064, "Fe3": 0.049, "Fe4": 0.05}, "spins along a": {"Hf1": -0.032, "Hf2": -0.041, "Hf3": -0.032, "V": -0.067, "Fe1": 0.051, "Fe2": 0.043, "Fe3": 0.053, "Fe4": 0.053}}}, "structure": {"cell": {"a": 4.926, "c": 24.103}, "sites": [["Hf", "3a", 0, 0, 0], ["Hf", "3a", 0, 0, 0.1264], ["Hf", "3a", 0, 0, 0.5042], ["V", "3a", 0, 0, 0.6278], ["Fe", "3a", 0, 0, 0.3143], ["Fe", "3a", 0, 0, 0.8148], ["Fe", "9b", 0.1665, 0.8335, 0.3972], ["Fe", "9b", 0.1672, 0.8328, 0.8987]], "relaxed_in": "r²SCAN", "starting_structure": "a calculated one from the Alexandria database"}, "ground_state": {"method": "r²SCAN", "program": "dft", "energy_above_hull_meV_per_atom": 42, "magnetic_order": "ferrimagnetic"}, "notes_on_the_results": {"notes": ["Spin–orbit coupling is added to the collinear state by second variation. In r²SCAN the spin moments within atomic spheres are Hf1 −0.44, Hf2 −0.52, Hf3 −0.50, V −2.27, Fe1 2.46, Fe2 2.47, Fe3 2.46, Fe4 2.49 μB. The magnetic atoms are taken to be those of V, Fe1, Fe2, Fe3 and Fe4.", "The easy axis is c. Spins at right angles to it, along a, cost 0.140 meV per magnetic atom more, so K = 1.20 MJ/m³, to within about 0.13 from the k-points and how they are summed.", "In meV per magnetic atom, the energy along a less that along c is made of +0.111 from spin–orbit coupling in second variation with smearing, +0.029 from removing the smearing and +0.000 from the dipolar fields between the atoms (without a sample's shape). Half the change in each element's spin–orbit energy is Hf +0.076, V +0.001, Fe +0.025. That splits what two elements cause together equally between them, and would add up to the first part if second order were exact.", "Orbital moments are means over a site's atoms, projected on orthogonalised (Löwdin) atomic orbitals, in second variation, and positive where parallel to the atom's spin.", "The dipolar part is summed over the spin density of the run without spin–orbit coupling. It leaves out each atom's field on itself, taking an atom to be all the points that lie nearest to it.", "In its projected form, r²SCAN sees the spin density only along the direction that is being tested, so a tilt of the spins away from that direction has no exchange field. Symmetry lets the spins cant when they lie along some of these directions. The projected form leaves out the energy of that canting, which can exceed the whole anisotropy, and reverse its sign.", "The finest k-mesh has 6,912 points. The directions' energies are summed on it by tetrahedra, which have no smearing but converge more slowly with the k-mesh. The density, the spin and orbital moments and the elements' shares have a Gaussian smearing of 0.1 eV. The PAW data and the cutoff, of 561 eV, are the defaults of the DFT code."]}, "run_times": {"this_property": ["r²SCAN single point (12 atoms, 256 k-points, spin-polarised): 47 s on 8 vCPUs (Intel Xeon).", "NumPy and SciPy, dipolar sum over the spin density: 5 s on 8 vCPUs (Intel Xeon).", "r²SCAN single point with force-theorem magnetic anisotropy, continued from the converged state, 2 runs (12 atoms, 256 k-points, spin-polarised): 6.0 min (2,048-point k-mesh for the non-self-consistent bands) and 15 min (6,912-point k-mesh for the non-self-consistent bands) on 8 vCPUs (Intel Xeon).", "Together these used 2.9 vCPU-hours."]}}